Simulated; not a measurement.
{"fragment": "C2H5", "formula": "C2H5", "covered_by": "Cl*, 6 in the cell, or 5.9 a nm²", "face": "Ru(0001)", "about": "Part of a network of reactions for the thermal atomic layer deposition of Ru on itself. The slab was cut from the crystal at rev-vdW-DF2's lattice (a = 2.711, c = 4.276 Å), and is 6.4 Å thick, with its lowest 50% of atoms held. In rev-vdW-DF2's tests of this slab with Cl, CO and an adatom, a finer k-mesh than the energies' moved an energy of adsorption by up to 0.01 eV (0.5%), a wider cell (where the site was the same) by 0.01 eV (0.6%), and more held layers by 0.07 eV (3.3%), where the percentages are of those energies' mean size.", "method": "Plane-wave PAW DFT in our DFT code. rev-vdW-DF2 made the structures and vibrations, from starts that learned potentials proposed, and r²SCAN+rVV10, optB88-vdW and RPBE are single points on those structures. optB88-vdW is close kin to rev-vdW-DF2, so their agreement shows little. RPBE has no dispersion, so it binds large fragments too weakly, to the slab and to each other. A star marks what is adsorbed. Energies are electronic, with no zero-point energy unless they say so. PET-MAD ran with D3 dispersion. The slab is Ru64, with its lowest 32 atoms held, in a cell of 1.02 nm² by 22.5 Å, with a dipole correction. Its k-mesh is 2×2 shifted for structures and 3×3 shifted for energies, which are extrapolated from a Gaussian smearing of 0.2 eV. Each energy had a search for lower electronic states. rev-vdW-DF2's also tested for a magnet, and the other methods have spin only where it found one. In a bond or a structure the slab's atoms are marked (s) and the layer's (l), and z is from the slab's highest atom under the layer alone. Atoms count as bonded within 1.22 times the sum of their covalent radii plus 0.1 Å, and hollows of different stacking aren't told apart. Wavenumbers are with the slab held still, so by the reduced mass the stretch of a bond to one of its atoms is too low, by up to about half where that atom is much the lighter. The layer is held still too, so the stretch of a heavy atom's bond to one of its light atoms can be several times too low. The layer's copies are spectators, and whatever the equation names is added to them. Every structure has that same count, which stay whole on the slab but are arranged anew, and its energy is taken against the layer alone, as its own search arranged it, which needn't be the lowest way. What is added can squeeze the spectators into the rest of a small cell, which can cost more than on a wide face at this coverage. Only a metal atom that is added, bare or in a complex, may bond to spectators, and not if one of its ligands is their like. Any other bond to one counts as another species, and so as another step. Whether such a layer would form, or last at a process's temperature, isn't tested here.", "the_layer_alone_in_rev-vdW-DF2": {"copies_by_their_bonds": {"Cl to 3 Ru": 4, "Cl to 2 Ru": 2}}, "known_errors": ["Against 9 binding energies of H, O and small molecules on Ru, Rh and Ir, derived from measurements, the mean absolute error was 0.33 eV (29% of the mean size) in rev-vdW-DF2, 0.49 (43%) in r²SCAN+rVV10, 0.33 (29%) in optB88-vdW and 0.29 (25%) in RPBE. In rev-vdW-DF2, all of them were too strong. RPBE's error is mostly that of NH₃ and two alkanes, which it binds too weakly or not at all. In rev-vdW-DF2, 7 differences between them of over 0.2 eV (0.61 on average) were 25% off, and 100% had the right sign. So rev-vdW-DF2 missed our pass mark (0.2 eV and 25%, with differences under 50% off and 85% right in sign). Trends between faces are barely tested. No measured case had a halogen, a precursor or a large ligand, or was on Mo or a compound.", "That check is of clean faces. Among spectators only two values were checked, water's binding among O on Ru and CO's barrier to burning among O on Rh (with 0.44 of a layer, against the measured 0.5), and the mean absolute error was 0.18 eV (20% of the mean size) in rev-vdW-DF2, 0.33 (37%) in r²SCAN+rVV10, 0.18 (21%) in optB88-vdW and 0.27 (30%) in RPBE. These are too few for a pass.", "A lower arrangement may exist. A fragment that is no step's reactant has seldom had such a start.", "Of 161 random states and tops on covered faces, a search twice as long from another seed found one lower by over 0.1 eV for 29 (18%), by 1.12 eV at most, and only a higher one for 25. It found one for 1 of the 2 that had none.", "In 14 random cases with no spin in the narrower cells, VASP's r²SCAN+rVV10 gave the saddles' heights over their two ends within 0.008 eV of this program's on average (1.0% of their mean size), and 0.04 eV at worst."], "search": "The learned potential PET-MAD relaxed 72 starts, and then 32 changes to the lowest. Some were set aside, as it bonded to a spectator (14 starts); it broke up (1 start). Another learned potential relaxed the lowest again. DFT relaxed 3 of the proposed structures.", "reaction": "2 CH4(g) → C2H5* + 1.5 H2(g)", "its_energy_eV": {"covered": {"rev-vdW-DF2": 1.12, "r²SCAN+rVV10": 1.2, "optB88-vdW": 1.04, "RPBE": 2.06, "range": "1.02 eV, 75% of their mean size (0.16 eV without RPBE)", "signs": "agree"}, "clean": {"rev-vdW-DF2": 0.74, "r²SCAN+rVV10": 0.72, "optB88-vdW": 0.82, "RPBE": 1.64}}, "rise_from_the_clean_face_eV": {"rev-vdW-DF2": 0.38, "r²SCAN+rVV10": 0.48, "optB88-vdW": 0.21, "RPBE": 0.43, "range": "0.27 eV, 72% of their mean size (0.27 eV without RPBE)", "signs": "agree"}, "in_rev-vdW-DF2": {"bonded": "C to 1 Ru", "bonded_on_the_clean_face": "C to 3 Ru; H to 1 Ru (×2)", "bonds_to_the_slab_Å": {"C1–Ru(s)": [2.17]}, "own_bonds_Å": {"C1–H2": 1.1, "C1–H3": 1.1, "C1–C4": 1.52, "C4–H5": 1.1, "C4–H6": 1.1, "C4–H7": 1.11}, "bader_charge_e": -0.16, "bader_charges_e": {"C1": -0.18, "H2": 0.0, "H3": 0.0, "C4": 0.03, "H5": -0.0, "H6": -0.0, "H7": -0.0}, "work_function_eV": {"the_layer_alone": 5.26, "with_it": 5.19}, "wavenumbers_cm-1": "115 129 153 200 244 374 551 882 920 986 1117 1207 1347 1366 1428 1435 2901 2925 2968 2993 3036", "to_the_nearest_spectators_Å": ["H5–Cl(l) 2.70", "H6–Cl(l) 2.71", "H2–Cl(l) 2.94"], "structure_Å": "C1 0.00 0.00 2.21; H2 -1.02 -0.36 2.41; H3 0.68 -0.85 2.41; C4 0.34 1.15 3.14; H5 1.37 1.50 3.03; H6 -0.32 2.02 3.01; H7 0.22 0.82 4.19; Ru(s) 0.01 0.24 0.06; Cl(l) 3.85 1.20 1.98; Cl(l) -2.75 2.74 2.04; Cl(l) -3.91 -0.71 1.96"}, "run_times": ["a search for a fragment's layers with the learned potential PET-MAD (77 atoms): 969 s on 16 vCPUs (AMD EPYC).", "anneals by molecular dynamics, and relaxations with a learned potential, and not DFT (70 atoms): 92 s on one shared H100.", "relaxations with a learned potential, and not DFT, 2 runs (70 to 77 atoms): 1 s each on one shared H100.", "rev-vdW-DF2 relaxation of a slab in our DFT code, 7 runs (70 to 77 atoms): 33 to 239 s each on 16 vCPUs (AMD EPYC, Intel Xeon).", "rev-vdW-DF2 single point on a slab in our DFT code, with a search for lower electronic states, 3 runs (70 to 77 atoms): 41 to 360 s each on 16 vCPUs (AMD EPYC, Intel Xeon).", "a search for a fragment's poses with the learned potential PET-MAD (71 atoms): 97 s on 16 vCPUs (AMD EPYC).", "a search for a fragment's poses among spectators with the learned potential PET-MAD (77 atoms): 408 s on 16 vCPUs (Intel Xeon).", "r²SCAN+rVV10 single point on a slab in our DFT code, with a search for lower electronic states, 2 runs (70 to 77 atoms): 159 to 165 s each on 16 vCPUs (AMD EPYC, Intel Xeon).", "optB88-vdW single point on a slab in our DFT code, with a search for lower electronic states, 2 runs (70 to 77 atoms): 43 to 51 s each on 16 vCPUs (AMD EPYC).", "RPBE single point on a slab in our DFT code, with a search for lower electronic states, 2 runs (70 to 77 atoms): 26 to 35 s each on 16 vCPUs (AMD EPYC).", "rev-vdW-DF2 force constants of an adsorbate by finite differences in our DFT code, 2 runs (77 atoms): 252 to 325 s each on 16 vCPUs (AMD EPYC)."]}